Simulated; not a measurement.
{"formula": "La3Mg2Au2Si4", "space_group": "Immm", "property": "Mössbauer parameters", "of": {"nucleus": "197Au"}, "method": {"name": "r²SCAN", "program": "dft", "known_error": "Those of linear gold(I) were 11 to 38% too small, and those of square-planar gold(III) up to 1.9 mm/s off, most of all where the measured one is near zero."}, "notes": ["Spin–orbit coupling is left out, which can move the gradients at and beside Au. In our tests it moved some heavy elements' by next to nothing, and Bi's in Bi₂Se₃ by over half.", "The line was fitted to shifts from −1.47 to +2.45 mm/s, so one outside that range may be further off."], "structure": {"cell": {"a": 4.356, "b": 4.361, "c": 26.162}, "sites": [["La", "2a", 0, 0, 0], ["La", "4j", 0.5, 0, 0.3607], ["Mg", "4i", 0, 0, 0.25], ["Au", "4j", 0.5, 0, 0.0911], ["Si", "4i", 0, 0, 0.4543], ["Si", "4j", 0.5, 0, 0.1867]], "relaxed_in": "r²SCAN", "starting_structure": "a calculated one from the Open Quantum Materials Database"}, "values": {"sites": {"Au": {"isomer_shift_mm_per_s": null, "quadrupole_splitting_mm_per_s": 3.17, "Vzz_1e21_V_per_m2": 29.4, "asymmetry": 0.31, "Vzz_axis": "along a"}}}, "ground_state": {"method": "r²SCAN", "program": "dft", "energy_above_hull_meV_per_atom": 25, "magnetic_order": "none"}, "notes_on_the_results": {"notes": ["The parameters are for atoms at rest. Velocities are for the γ ray of 77.3 keV. The splitting has the sign of eQVzz, for the ground level's tabulated quadrupole moment Q of +547 mb (Stone, IAEA, INDC(NDS)-0833, 2021).", "At Au the isomer shift comes out as +4.40 mm/s.", "By Löwdin's projections in the DFT code, Au's d orbitals hold 9.53 electrons, and dxy + dx²−y² − (dxz + dyz)/2 − dz² is −0.05, with z along the axis of Vzz. These counts move charge from anions to cations, so they compare only between sites with like neighbours, and to about 0.03 electron. A positive imbalance makes Vzz more positive, but uneven p orbitals, which aren't counted, often outweigh it.", "The isomer shift is against a source in Pt, from the density at the nucleus by a straight line that is fitted to the measured shifts of 12 sites. It misses those by nearly a fifth of their range, so the shift isn't given as a value."]}, "run_times": {"this_property": ["r²SCAN single point with electric field gradients (11 atoms, 768 k-points): 2.0 min on 4 vCPUs (Intel Xeon).", "r²SCAN single point with electric field gradients on a coarser k-mesh as a check (11 atoms, 400 k-points): 68 s on 4 vCPUs (Intel Xeon).", "r²SCAN single point (11 atoms, 400 k-points): 13 s on 16 vCPUs (AMD EPYC).", "Together these used 16 vCPU-minutes."]}}